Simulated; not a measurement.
{"formula": "LaPt2Ga", "space_group": "Pnma", "property": "plasma frequency and Fermi velocity", "method": {"name": "r²SCAN", "program": "The DFT code and BoltzTraP2 26.3.1", "known_error": "In our tests on 28 metals, its plasma frequencies missed the measured ones by 13% in the median and were mostly too high, most of all in the magnets Fe and FeSn, at 1.7 and 2.6 times the measured."}, "notes": ["BoltzTraP2 interpolated the bands from 1930 irreducible k-points. The sums over the Fermi surface are at 300 K, without spin–orbit coupling. The plasma frequency is Drude's, unscreened. All electrons are taken to have one mean free path λ, which isn't calculated. Correlations that make electrons heavier are left out."], "caution": "The crystal's structure or ground state is in some doubt; see the notes after the results.", "structure": {"cell": {"a": 7.293, "b": 4.275, "c": 10.679}, "sites": [["La", "4c", 0.1608, 0.25, 0.1391], ["Pt", "4c", 0.1301, 0.25, 0.8094], ["Pt", "4c", 0.2156, 0.25, 0.438], ["Ga", "4c", 0.4676, 0.25, 0.8947]], "relaxed_in": "r²SCAN", "starting_structure": "a calculated one from the Open Quantum Materials Database"}, "values": {"plasma_frequency_eV": 3.32, "rms_fermi_velocity_1e5_m_per_s": 4.18, "resistivity_times_mean_free_path_1e-16_ohm_m2": 19.7, "lowest_plasma_frequency_eV": 3.0, "highest_plasma_frequency_eV": 3.81, "resistivity_times_mean_free_path_along_best_axis_1e-16_ohm_m2": 15.3, "resistivity_times_mean_free_path_along_worst_axis_1e-16_ohm_m2": 24.0}, "ground_state": {"method": "r²SCAN", "program": "dft", "energy_above_hull_meV_per_atom": 0, "magnetic_order": "none"}, "notes_on_the_results": {"notes": ["The plasma frequency is 3.81 eV along b, 3.09 along a and 3.00 along c, with a root mean square of 3.32. On their own k-mesh, these sums have 0.50 states per eV and atom at the Fermi level.", "The resistivity times λ is 15.3 × 10⁻¹⁶ Ω m² along b, 22.1 along a and 24.0 along c, with a harmonic mean of 19.7.", "The remaining notes are on the crystal's structure and ground state.", "Learned potentials relaxed some other structures of this formula and put them higher, and DFT didn't calculate them, so one may still be lower."]}, "run_times": {"this_property": ["r²SCAN single point with band energies, 11 runs (16 atoms, 144 k-points): from 18 s (bands at 54 k-points) to 1.8 min (bands at 643 k-points) on 16 vCPUs, summing to 8.2 min.", "BoltzTraP2, band interpolation and Boltzmann transport, 5 runs (16 atoms, 8 bands): from 4 s (54 irreducible k-points) to 18 s (1,930 irreducible k-points) on 4 vCPUs (Intel Xeon), summing to 40 s.", "Together these used 2.2 vCPU-hours."]}}